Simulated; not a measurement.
{"formula": "Li2Cu3(SeO3)2(SeO4)2", "space_group": "C2/c", "property": "relaxed structure and formation energy", "method": {"name": "r²SCAN+U (U = 3 eV on Cu)", "program": "dft", "known_error": "On oxides, oxysalts and halides of mono- and divalent Cu in our tests, each left out of the fit of its elements' energies, it missed measured formation enthalpies by 0.02 eV per atom on average. Its competing phases and elements may have used any of our builds. Put on one zero, their energies agreed within 0.13 meV per atom in nine of ten, but about one magnetic run in fifty ended in another state."}, "notes": ["A learned potential took the relaxation's first steps, and DFT finished it. No distortion of lower symmetry was looked for, except any that an order of spins or orbitals brings, so the crystal may be unstable against one.", "The hull is built from a list of measured and predicted phases of these elements, in the same method. Most of those were relaxed by a learned potential and then loosely by DFT, which in a few left the potential's cell as it was.", "The energies of the metals with a U, and of O₂, F₂ and Cl₂, each have a shift that is fitted to measured formation enthalpies.", "A label such as Cu1 counts that element's sites, in the structure's order.", "The formation energy is relative to bcc Li, Cu's fitted energy, trigonal Se and O₂'s fitted energy.", "Our list of phases has no other structure of this formula, so none was compared.", "Its gap is called direct or indirect in the zone of the magnetic cell, which is twice as large as the crystal's primitive cell and folds its bands.", "In our tests on ten oxides and oxychlorides of divalent Cu, the gap in r²SCAN with a U missed measured ones by 0.4 eV on average, and was from 1.0 too narrow to 0.4 too wide.", "r²SCAN+U can choose the wrong magnetic order, or give one to a crystal that really has none."], "caution": "Some of these results are doubtful; see the notes after them.", "values": {"formation_energy_eV_per_atom": -1.098, "energy_above_hull_meV_per_atom": 0, "band_gap_eV": 2.49, "gap_is_direct": true, "least_direct_gap_eV": 2.49, "density_g_per_cm3": 4.2, "volume_Å3_per_atom": 12.79, "magnetic_order": "antiferromagnetic", "kind_of_order_is_decided_in_this_method": true, "net_moment_μB_per_formula_unit": 0.0, "dimensions_of_bonding": 3, "is_polar": false, "nearest_neighbours_Å": {"Se–O": 1.64, "Cu–O": 1.9, "Li–O": 1.98}, "neighbours": {"Li": "4 O at 1.98 to 2.02 Å [LiO₄ tetrahedron, angles 100 to 125°]", "Cu1": "6 O (2 at 1.90, 2 at 2.01 and 2 at 2.63 Å)", "Cu2": "6 O (4 at 1.95 to 1.98, 1 at 2.31 and 1 at 2.83 Å)", "Se1": "4 O (2 at 1.64, 1 at 1.66 and 1 at 1.67 Å) [SeO₄ tetrahedron, angles 106 to 112°]", "Se2": "3 O (1 at 1.70, 1 at 1.71 and 1 at 1.76 Å) [SeO₃ trigonal pyramid]", "O1 and O2": "1 Se at 1.66 to 1.67 Å and 2 Cu (1 at 1.95 to 2.01 and 1 at 2.63 to 2.83 Å)", "O3": "1 Se at 1.76 Å and 2 Cu at 1.90 and 1.98 Å", "O4": "1 Se at 1.64 Å, 1 Li at 2.02 Å and 1 Cu at 2.31 Å", "O5": "1 Se at 1.64 Å and 1 Li at 2.00 Å", "O6 and O7": "1 Se at 1.70 to 1.71 Å, 1 Cu at 1.95 to 1.98 Å and 1 Li at 1.98 to 1.99 Å"}, "shortest_distances_of_other_pairs_Å": {"Cu–Se": 2.77, "Li–Cu": 3.37, "Cu–Cu": 3.68, "Li–Li": 3.74}, "lowest_mixture_of_other_formulas": [{"formula": "CuSeO3", "space_group": "Pbca", "share_of_atoms": 0.435, "formation_energy_eV_per_atom": -0.882, "structure_is_from": "the Materials Project"}, {"formula": "Li2SeO4", "space_group": "R-3", "share_of_atoms": 0.304, "formation_energy_eV_per_atom": -1.654, "structure_is_from": "the Materials Project"}, {"formula": "CuSeO4", "space_group": "Pnma", "share_of_atoms": 0.261, "formation_energy_eV_per_atom": -0.8, "structure_is_from": "the Materials Project"}], "energy_above_that_mixture_meV_per_atom": -3}, "structure": {"cell": {"a": 21.006, "b": 4.994, "c": 14.531, "beta": 129.47}, "sites": [["Li", "8f", 0.1803, 0.0087, 0.3757], ["Cu", "4a", 0, 0, 0], ["Cu", "8f", 0.1137, 0.4968, 0.9678], ["Se", "8f", 0.0826, 0.4757, 0.7075], ["Se", "8f", 0.1853, 0.0285, 0.098], ["O", "8f", 0.0037, 0.3448, 0.3663], ["O", "8f", 0.0821, 0.2798, 0.6141], ["O", "8f", 0.0858, 0.1681, 0.0113], ["O", "8f", 0.0959, 0.2873, 0.8109], ["O", "8f", 0.1579, 0.308, 0.2666], ["O", "8f", 0.1719, 0.172, 0.4917], ["O", "8f", 0.2214, 0.3137, 0.0812]], "relaxed_in": "r²SCAN+U (U = 3 eV on Cu)", "before_relaxation": {"source": "a calculated one from the Materials Project", "space_group": "C2/c", "cell": {"a": 21.293, "b": 5.064, "c": 14.886, "beta": 129.62}, "sites": [["Li", "8f", 0.1799, 0.0077, 0.3756], ["Cu", "4a", 0, 0, 0], ["Cu", "8f", 0.1132, 0.4987, 0.9704], ["Se", "8f", 0.0829, 0.4729, 0.7071], ["Se", "8f", 0.1845, 0.0277, 0.0972], ["O", "8f", 0.0041, 0.3453, 0.3684], ["O", "8f", 0.0829, 0.2733, 0.6146], ["O", "8f", 0.0844, 0.1724, 0.0103], ["O", "8f", 0.0964, 0.289, 0.8108], ["O", "8f", 0.1586, 0.3095, 0.2658], ["O", "8f", 0.1716, 0.1726, 0.4921], ["O", "8f", 0.2196, 0.3158, 0.0797]]}}, "notes_on_the_results": {"notes": ["Through its 4 O, Li shares corners with 3 Cu and 4 Se. Through its 6 O, Cu1 shares edges with 2 Cu, and corners with 2 Cu (Cu–O–Cu 143°) and 6 Se. Through its 6 O, Cu2 shares edges with 1 Cu and 1 Se, and corners with 3 Li, 1 Cu (Cu–O–Cu 143°) and 4 Se. Through its 4 O, Se1 shares corners with 2 Li and 5 Cu. Through its 3 O, Se2 shares an edge with 1 Cu, and corners with 2 Li and 2 Cu.", "The relaxed crystal is itself among the listed phases, one from the Materials Project, and the Materials Project or the COD lists a sample in its space group.", "Occupations of the d shells' natural orbitals, out of 1 for each spin, with U = 3 eV on Cu: Cu1, majority 1.00 × 2, 0.99 × 2, 0.98 and minority 1.00 × 2, 0.99 × 2, 0.31; Cu2, majority 1.00 × 3, 0.99 × 2 and minority 1.00 × 3, 0.99, 0.30.", "The electrons with a U may settle in several states, and this is the lowest that a search found in this cell."]}, "run_times": {"relaxation_and_ground_state": ["The learned potential PET-MAD, first guess at the structure, which DFT may not use (46 atoms): 22 s on 4 vCPUs (AMD EPYC).", "r²SCAN+U single point, 31 runs (spin-polarised): from 12 s (46 atoms, 24 k-points) to 2.3 min (92 atoms, 48 k-points) on 16 vCPUs (AMD EPYC), summing to 17 min.", "r²SCAN+U single point (46 atoms, 16 k-points, light settings): 22 s on 4 vCPUs (AMD EPYC).", "r²SCAN+U search for the lowest filling of the orbitals (46 atoms, 5 k-points, spin-polarised, light settings): 3.7 min on 4 vCPUs (AMD EPYC).", "r²SCAN+U search for the lowest filling of the orbitals (92 atoms, 4 k-points, spin-polarised, light settings): 38 s on 16 vCPUs (AMD EPYC).", "r²SCAN+U relaxation, 4 runs (spin-polarised): from 45 s (46 atoms, 24 k-points, 7 steps) to 87 s (92 atoms, 12 k-points, 6 steps) on 16 vCPUs (AMD EPYC), summing to 4.2 min.", "r²SCAN+U single point with band energies, 2 runs (92 atoms, 48 k-points, spin-polarised): 5.8 min (bands at 67 k-points) and 7.2 min (bands at 77 k-points) on 16 vCPUs (AMD EPYC).", "Together these used 9.6 vCPU-hours."]}}